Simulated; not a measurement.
{"formula": "Mn5O8", "space_group": "C2/m", "property": "orbital make-up of the electronic states", "method": {"name": "r²SCAN+U (U = 1.7 eV on Mn), with Löwdin's projections of the states", "program": "our DFT code", "known_error": "In our tests on eleven compounds of Cr to Ni, VASP's U, which acts on other orbitals than our DFT code's, gave the d states 1 to 9 points more of the valence edge, in one made the lowest empty state another band's, and moved the d states' centre up by up to 0.4 eV and the anion's p down by up to 0.6 in the five where those were compared, while another choice of orbitals often changes a share by 10 to 60% of itself."}, "notes": ["Our DFT code projects the states on free atoms' orbitals, made orthogonal by Löwdin's method, and our own script averages over energy, so counts and shares are approximate.", "A shell's centre is the mean energy of the middle 80% of its filled states, over all its element's atoms, and its marks are the means around their 10% and 90% points. Its count includes its share of the bonds, so a formally empty shell has one too.", "What a shell has below the lowest energy that is counted, as in the 2s bands of N, O and F, is left out, so its count can be short.", "Energies are from the valence-band top, and states are counted down to −12 eV. A shell may have gaps between its marks, so its centre is a mean and needn't be a level. Weight in a distant band can pull a mark far out, and the centre too.", "The U lowers the filled states of the shell that it acts on and raises the empty ones, so these figures depend on its size.", "The shares of the highest filled and the lowest empty state are means over any states that are degenerate with them. Those within 0.3 eV can differ, since a flatter band nearby can outweigh that state.", "The rest of the states lies in shells that aren't named, such as most elements' outer s, or in no orbital, as between the atoms. Most metals' empty p shells aren't projected on, so their neighbours' counts and shares take in part of that weight.", "The remaining notes are on the crystal's structure and ground state.", "In our tests on oxides, the gap in r²SCAN with a U missed measured ones by 0.5 eV on average, and was about as often too wide as too narrow.", "r²SCAN+U can choose the wrong magnetic order, or give one to a crystal that really has none."], "values": {"filled_shells": {"Mn 3d": {"electrons_per_atom": 4.9, "centre_eV": -3.59, "lower_mark_eV": -6.4, "upper_mark_eV": -0.9}, "O 2p": {"electrons_per_atom": 5.0, "centre_eV": -3.79, "lower_mark_eV": -6.1, "upper_mark_eV": -1.3}}, "shares_within_0.3_eV_of_the_valence_band_top_percent": {"Mn 3d": 50, "O 2p": 47, "the rest": 3}, "shares_within_0.3_eV_of_the_conduction_band_bottom_percent": {"Mn 3d": 59, "O 2p": 33, "the rest": 8}, "shares_of_the_highest_filled_state_percent": {"O 2p": 50, "Mn 3d": 47, "the rest": 3}, "shares_of_the_lowest_empty_state_percent": {"Mn 3d": 60, "O 2p": 32, "the rest": 9}}, "structure": {"cell": {"a": 10.357, "b": 5.731, "c": 4.876, "beta": 109.27}, "sites": [["Mn", "2a", 0, 0, 0], ["Mn", "4h", 0, 0.2595, 0.5], ["Mn", "4i", 0.2809, 0, 0.8439], ["O", "4i", 0.1026, 0, 0.4072], ["O", "4i", 0.3944, 0, 0.5644], ["O", "8j", 0.1097, 0.2252, 0.8941]], "relaxed_in": "r²SCAN+U (U = 1.7 eV on Mn)", "starting_structure": "a measured one from the Crystallography Open Database"}, "ground_state": {"method": "r²SCAN+U", "program": "our DFT code", "energy_above_hull_meV_per_atom": 0, "magnetic_order": "antiferromagnetic", "kind_of_order_is_decided_in_this_method": false}, "run_times": {"this_property": ["Our DFT code, r²SCAN+U single point with density of states (26 atoms, 75 k-points, 720-point k-mesh for the density of states, spin-polarised): 3.2 min on 16 vCPUs (Intel Xeon)."]}}